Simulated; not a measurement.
{"formula": "ZrMoSi", "space_group": "Pmmn", "property": "electric field gradients and quadrupole couplings", "method": {"name": "r²SCAN", "program": "dft", "known_error": "In our tests on 74 crystals, 83 quadrupole couplings of various elements lay typically 10% from the measured ones, and within 25% four times in five, though small ones can be far off."}, "notes": ["The gradients are for atoms at rest. Vzz is the tensor's principal value of largest size. A coupling is the size of eQVzz/h, for the isotope's tabulated quadrupole moment Q (Stone, IAEA, INDC(NDS)-0833, 2021)."], "caution": "Some of these results are doubtful; see the notes after them.", "values": {"sites": {"Zr": {"Vzz_1e21_V_per_m2": 5.08, "asymmetry": 0.56, "isotope": "91Zr", "quadrupole_coupling_size_MHz": 21.6, "highest_NQR_line_MHz": 6.15}, "Mo": {"Vzz_1e21_V_per_m2": -5.74, "asymmetry": 0.5, "Vzz_axis": "along b", "isotope": "95Mo", "quadrupole_coupling_size_MHz": 3.05, "highest_NQR_line_MHz": 0.876}, "Si": {"Vzz_1e21_V_per_m2": 1.81, "asymmetry": 0.49}}}, "structure": {"origin_choice": 2, "cell": {"a": 3.459, "b": 4.083, "c": 7.243}, "sites": [["Zr", "2a", 0.25, 0.25, 0.1445], ["Mo", "2b", 0.25, 0.75, 0.5074], ["Si", "2a", 0.25, 0.25, 0.7559]], "relaxed_in": "r²SCAN", "starting_structure": "a calculated one from the Alexandria database"}, "ground_state": {"method": "r²SCAN", "program": "dft", "energy_above_hull_meV_per_atom": 77, "magnetic_order": "none"}, "notes_on_the_results": {"notes": ["By Löwdin's projections, Mo's d orbitals hold 5.34 electrons, and dxy + dx²−y² − (dxz + dyz)/2 − dz² is +0.01, with z along the axis of Vzz. These counts move charge from anions to cations, so they compare only between sites with like neighbours, and to about 0.03 electron. A positive imbalance makes Vzz more positive, but uneven p orbitals, which aren't counted, often outweigh it.", "At Zr and Si, a coarser mesh of k-points may change the gradient by up to a quarter, or by 0.04 × 10²¹ V/m² where it is small.", "The remaining notes are on the crystal's structure and ground state.", "The crystal lies 77 meV per atom above another structure of this formula, one from the Materials Project in space group Pnma."]}, "run_times": {"this_property": ["r²SCAN single point with electric field gradients (6 atoms, 3,808 k-points): 15 s on 16 vCPUs (Intel Xeon).", "r²SCAN single point with electric field gradients (6 atoms, 1,716 k-points): 32 s on 4 vCPUs (Intel Xeon).", "r²SCAN single point (6 atoms, 880 k-points): 25 s on 4 vCPUs (Intel Xeon).", "Together these used 7.8 vCPU-minutes."]}}